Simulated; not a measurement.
{"step": "Mo(acac)3* → Mo(acac)2* + acac*", "covered_by": "B*, 42 in the cell, or 24.0 a nm²", "abbreviations": {"acac": "acetylacetonate, C5H7O2"}, "face": "Mo(110)", "about": "Part of a network of reactions for the thermal atomic layer deposition of Mo on itself. The slab was cut from the crystal at rev-vdW-DF2's lattice (a = 3.149 Å), and is 6.7 Å thick, with its lowest 50% of atoms held. In rev-vdW-DF2's tests of this slab with Cl, CO and an adatom, a finer k-mesh than the energies' moved an energy of adsorption by up to 0.03 eV (1.5%), a wider cell (where the site was the same) by 0.02 eV (0.8%), and more held layers by 0.02 eV (0.9%), where the percentages are of those energies' mean size. ", "method": "Plane-wave PAW DFT in our DFT code. rev-vdW-DF2 made the structures and vibrations, from starts that learned potentials proposed, and r²SCAN+rVV10, optB88-vdW and RPBE are single points on those structures. optB88-vdW is close kin to rev-vdW-DF2, so their agreement shows little. RPBE has no dispersion, so it binds large fragments too weakly, to the slab and to each other. A star marks what is adsorbed. Energies are electronic, with no zero-point energy unless they say so. PET-MAD ran with D3 dispersion. The slab is Mo100, with its lowest 50 atoms held, in a cell of 1.75 nm² by 30 Å, with a dipole correction. Its k-mesh is 2×2 shifted for structures and 3×3 for energies, which are extrapolated from a Gaussian smearing of 0.2 eV. Each energy had a search for lower electronic states. rev-vdW-DF2's also tested for a magnet, and the other methods have spin only where it found one. In a bond or a structure the slab's atoms are marked (s) and the layer's (l), and z is from the slab's highest atom under the layer alone. Atoms count as bonded within 1.22 times the sum of their covalent radii plus 0.1 Å, and hollows of different stacking aren't told apart. Wavenumbers are with the slab held still, so by the reduced mass the stretch of a bond to one of its atoms is too low, by up to about half where that atom is much the lighter. The layer is held still too, so the stretch of a heavy atom's bond to one of its light atoms can be several times too low. The layer serves as the surface. Its atoms stay near their places in the lowest arrangement found in which all touch the slab, and none of the slab's moves by over about 1.8 Å. Each energy is taken against that layer alone. Whatever the equation names is added to the whole layer. Whether such a layer would form, or last at a process's temperature, isn't tested here. Each reactant and product is at its lowest found, in a cell of its own with the whole layer. But Mo(acac)3* was sought by landing the free molecule, so a lower form may lie behind a barrier. A path may pass through such a form, and the values still count from the given one.", "the_layer_alone_in_rev-vdW-DF2": {"copies_by_their_bonds": {"B to 3 Mo": 34, "B to 4 Mo": 5, "B to 1 Mo": 3}, "contacts_of_bonding_length_between_copies": {"B–B": 69}}, "search": "The learned potential PET-MAD began 64 scans, and refined the lowest. DFT tried 1 of its lowest paths, and a lower one may exist. Moves between sites are taken to be faster than the step.", "known_errors": ["Against 15 barriers of small molecules on Ru, Rh, Ir and NiAl, derived from measurements (three are those of functionals that match molecular beams, one of them RPBE), the mean absolute error was 0.41 eV (46% of the mean size) in rev-vdW-DF2, 0.50 (55%) in r²SCAN+rVV10, 0.35 (39%) in optB88-vdW and 0.16 (18%) in RPBE. On average rev-vdW-DF2 put the 7 from the gas 0.56 eV (77%) too low, the 5 splittings on the surface 0.29 eV (31%) too low and the 3 recombinations 0.28 eV (22%) too high. In rev-vdW-DF2, 29 differences between them of over 0.2 eV (0.87 on average) were 58% off, and 86% had the right sign. So rev-vdW-DF2 missed our pass mark (0.2 eV and 25%, with differences under 50% off and 85% right in sign). RPBE met it. Trends between faces are barely tested. No measured case had a halogen, a precursor or a large ligand, or was on Mo or a silicide.", "In all 26 whole reactions that were checked against tabulated enthalpies (of metal halides, carbonyls and RuO₄), all four methods put the way from the gaseous precursor to the film too far uphill, by a mean 1.6 to 1.9 eV a molecule (47% to 57% of the mean size). Their spread doesn't show this error, and how it's shared among the steps is unknown.", "That check is of clean faces. Among spectators only two values were checked, water's binding among O on Ru and CO's barrier to burning among O on Rh (with 0.44 of a layer, against the measured 0.5), and the mean absolute error was 0.18 eV (20% of the mean size) in rev-vdW-DF2, 0.33 (37%) in r²SCAN+rVV10, 0.18 (21%) in optB88-vdW and 0.27 (30%) in RPBE. These are too few for a pass.", "A lower arrangement may exist. A fragment that is no step's reactant has seldom had such a start.", "Of 161 random states and tops on covered faces, a search twice as long from another seed found one lower by over 0.1 eV for 29 (18%), by 1.12 eV at most, and only a higher one for 25. It found one for 1 of the 2 that had none.", "In 14 random cases with no spin in the narrower cells, VASP's r²SCAN+rVV10 gave the saddles' heights over their two ends within 0.008 eV of this program's on average (1.0% of their mean size), and 0.04 eV at worst."], "outcome": "The top is a saddle that was converged on DFT's forces, with a negative curvature along its mode. DFT relaxations from its two sides gave the structures before and after it. Those could stop at 0.05 eV/Å, so either may be a shelf and no true minimum. It's the highest point of a path of several stages, not all of which DFT followed. The reactants are still whole on both sides of this saddle, so it only changes how they're bound. A further search went on from there towards the products, and its top lies 1.54 eV lower in rev-vdW-DF2.", "top_above_the_reactants_eV": {"covered": {"rev-vdW-DF2": 0.76, "r²SCAN+rVV10": 0.31, "optB88-vdW": 0.54, "RPBE": 0.45, "range": "0.45 eV, 87% of their mean size (0.45 eV without RPBE)"}, "clean": {"rev-vdW-DF2": 1.02, "r²SCAN+rVV10": 1.27, "optB88-vdW": 0.94, "RPBE": 1.58}}, "top_above_the_free_molecule_eV": {"covered": {"rev-vdW-DF2": -1.48, "r²SCAN+rVV10": -1.6, "optB88-vdW": -1.77, "RPBE": 0.93, "range": "2.70 eV, 187% of their mean size (0.29 eV without RPBE)", "signs": "differ, but only by RPBE's"}, "clean": {"rev-vdW-DF2": -5.81, "r²SCAN+rVV10": -6.01, "optB88-vdW": -5.56, "RPBE": -0.41}}, "rise_of_the_top_from_the_clean_face_eV": {"rev-vdW-DF2": 4.33, "r²SCAN+rVV10": 4.41, "optB88-vdW": 3.79, "RPBE": 1.34, "range": "3.07 eV, 89% of their mean size (0.62 eV without RPBE)", "signs": "agree"}, "rates": {"about": "By transition-state theory, at kT/h over the highest in free energy of the top and the two sides, with no tunnelling, diffusion or count of equivalent paths. Where two fragments meet, a constant is per site, and is to be multiplied by both coverages. The adsorbate's atoms vibrate harmonically on a rigid slab, with imaginary modes and those under 50 cm⁻¹ raised to that, which understates the entropy of what is loosely bound. They leave out the layer's own vibrations and the entropy of its arrangements. The products apart have no energy here, so no rise to them is counted.", "°C": [200, 300, 400], "forward": {"rev-vdW-DF2_zero_point_change_to_the_top_eV": -0.04, "rev-vdW-DF2_prefactor_over_the_top_at_300_°C_per_s": "1.0e+15", "log10_rate_constant_per_s": {"rev-vdW-DF2": [7.3, 8.7, 9.8], "r²SCAN+rVV10": [12.0, 12.6, 13.1], "optB88-vdW": [9.5, 10.6, 11.4], "RPBE": [10.6, 11.4, 12.1], "range": [4.7, 3.9, 3.3], "range_without_RPBE": [4.7, 3.9, 3.3]}}, "from_the_gas": {"about": "Of an ideal gas that is trapped at every collision, and then either leaves or takes this step, on 15 sites a nm².", "collisions_per_site_and_s_at_10_Pa": [4100.0, 3700.0, 3400.0], "log10_chance_per_collision": {"rev-vdW-DF2": [0.0, 0.0, 0.0], "r²SCAN+rVV10": [0.0, 0.0, 0.0], "optB88-vdW": [0.0, 0.0, 0.0], "RPBE": [-18.5, -16.6, -15.2], "range": [18.5, 16.6, 15.2], "range_without_RPBE": [0.0, 0.0, 0.0]}}}, "in_rev-vdW-DF2": {"apart": {"Mo(acac)3*": "C to 1 B (×3)"}, "along_the_path": {"before": {"eV_against_the_top_on_the_structures_mesh": -0.4, "parting_Mo1–O7_Å": 2.05, "bonded": "O to 1 B"}, "top": {"eV_against_the_top_on_the_structures_mesh": 0.0, "parting_Mo1–O7_Å": 2.06, "bonded": "O to 1 B"}, "after": {"eV_against_the_top_on_the_structures_mesh": -1.61, "parting_Mo1–O7_Å": 2.03, "bonded": "Mo to 2 B; O to 1 B"}}, "at_the_top": {"bonds_to_the_slab_Å": {"O15–B(l)": [1.45]}, "own_bonds_Å": {"C2–C6": 1.5, "Mo1–O7": 2.06, "C6–O7": 1.27, "C6–C8": 1.44, "C8–C10": 1.36, "C10–C11": 1.49, "C10–O15": 1.36, "C16–C20": 1.5, "Mo1–O21": 2.02, "C20–O21": 1.3, "C20–C22": 1.4, "C22–C24": 1.41, "C24–C25": 1.5, "Mo1–O29": 2.03, "C24–O29": 1.29, "C30–C34": 1.5, "Mo1–O35": 2.01, "C34–O35": 1.3, "C34–C36": 1.39, "C36–C38": 1.41, "C38–C39": 1.5, "Mo1–O43": 2.06, "C38–O43": 1.28}, "bader_charge_e": 0.02, "bader_charges_e": {"Mo1": 2.03, "C2": 0.0, "C6": 0.81, "O7": -1.15, "C8": -0.02, "C10": 0.57, "C11": 0.02, "O15": -1.32, "C16": 0.01, "C20": 0.7, "O21": -1.13, "C22": -0.04, "C24": 0.74, "C25": 0.01, "O29": -1.12, "C30": 0.03, "C34": 0.69, "O35": -1.09, "C36": -0.04, "C38": 0.75, "C39": 0.02, "O43": -1.12}, "work_function_eV": {"the_layer_alone": 5.47, "with_it": 3.64}, "moment_of_the_cell_μB": 2.76, "wavenumbers_cm-1": "35i 30 34 43 48 55 58 65 77 86 90 91 96 111 115 122 123 126 139 163 166 173 177 183 197 208 218 223 230 250 257 268 276 280 306 373 390 409 419 441 445 486 511 522 527 561 566 581 624 635 636 656 661 662 770 776 792 900 922 925 932 936 940 980 986 993 1000 1007 1007 1008 1009 1010 1013 1014 1015 1154 1172 1176 1230 1264 1269 1328 1336 1342 1343 1346 1347 1349 1350 1366 1397 1400 1402 1408 1409 1414 1417 1419 1420 1421 1429 1438 1474 1480 1491 1510 1521 1587 2919 2930 2930 2935 2950 2950 2975 2981 2983 2989 3002 3005 3037 3043 3044 3050 3052 3054 3086 3099 3115", "structure_Å": "Mo1 0.00 0.00 4.74; C2 -4.25 1.22 4.56; H3 -4.67 1.69 3.65; H4 -4.78 1.67 5.42; H5 -4.43 0.14 4.53; C6 -2.79 1.51 4.65; O7 -1.98 0.53 4.64; C8 -2.36 2.88 4.79; H9 -3.10 3.59 5.15; C10 -1.14 3.39 4.43; C11 -0.75 4.81 4.65; H12 0.16 4.84 5.27; H13 -0.49 5.29 3.69; H14 -1.55 5.38 5.13; O15 -0.21 2.61 3.82; C16 3.84 -2.00 4.83; H17 4.11 -1.68 5.85; H18 4.36 -1.33 4.13; H19 4.18 -3.03 4.66; C20 2.36 -1.85 4.65; O21 1.92 -0.64 4.75; C22 1.54 -2.96 4.41; H23 2.03 -3.94 4.38; C24 0.15 -2.92 4.16; C25 -0.64 -4.18 4.06; H26 -0.01 -5.07 3.89; H27 -1.21 -4.32 4.99; H28 -1.38 -4.10 3.24; O29 -0.52 -1.84 4.04; C30 0.11 -1.92 8.59; H31 0.55 -2.84 8.19; H32 0.56 -1.70 9.57; H33 -0.97 -2.10 8.71; C34 0.33 -0.80 7.61; O35 -0.26 -0.99 6.47; C36 1.09 0.32 7.94; H37 1.55 0.35 8.93; C38 1.25 1.43 7.10; C39 2.04 2.63 7.54; H40 2.48 2.49 8.53; H41 2.83 2.84 6.81; H42 1.38 3.52 7.56; O43 0.73 1.52 5.93; B(l) -0.06 2.73 2.38"}}, "notes": ["Mo(acac)3* is bound differently on the clean face (Mo to 4 Mo; H to 1 Mo (×3); C to 2 Mo; O to 1 Mo (×5); C to 1 Mo (×5); C to 3 Mo (×2)), so the two faces' values are of unlike states.", "Mo(acac)3* is taken as it lands from the gas, with no full bond from its Mo to the slab. A form with one may be much lower, and may be the one in which it lands on another face.", "The two faces' tops are bound in unlike ways, so their difference includes a change of path.", "In RPBE the reactant lies above the free molecule at this structure, so barriers and rates from that state mean little there."], "run_times": ["a search for a fragment's layers with the learned potential PET-MAD (142 atoms): 2,885 s on 16 vCPUs (AMD EPYC).", "anneals by molecular dynamics, and relaxations with a learned potential, and not DFT (142 atoms): 61 s on one shared H100.", "relaxations with a learned potential, and not DFT (142 atoms): 2 s on one shared H100.", "rev-vdW-DF2 relaxation of a slab in our DFT code, 4 runs (142 atoms): 243 to 473 s each on 16 vCPUs (AMD EPYC).", "rev-vdW-DF2 single point on a slab in our DFT code, with a search for lower electronic states, 2 runs (142 atoms): 94 to 507 s each on 16 vCPUs (AMD EPYC).", "a search for a fragment's poses with the learned potential PET-MAD (185 atoms): 3,116 s on 16 vCPUs (Intel Xeon).", "a search for a step's saddles with the learned potential PET-MAD, 2 runs (185 atoms): 4,124 to 8,824 s each on 16 vCPUs (Intel Xeon).", "a run of our DFT code that needed more memory, 2 runs (142 to 185 atoms): 271 to 925 s each on 16 vCPUs (AMD EPYC).", "rev-vdW-DF2 search for a saddle and its ends in our DFT code, with the learned potential PET-MAD choosing the steps (185 atoms): 2,616 s on 32 vCPUs (AMD EPYC).", "rev-vdW-DF2 single point on a slab in our DFT code, with a search for lower electronic states, 2 runs (142 to 185 atoms): 409 s each on 32 vCPUs (AMD EPYC).", "r²SCAN+rVV10 single point on a slab in our DFT code, with a search for lower electronic states (142 atoms): 440 s on 16 vCPUs (AMD EPYC).", "optB88-vdW single point on a slab in our DFT code, with a search for lower electronic states (142 atoms): 183 s on 16 vCPUs (AMD EPYC).", "RPBE single point on a slab in our DFT code, with a search for lower electronic states (142 atoms): 192 s on 16 vCPUs (AMD EPYC).", "rev-vdW-DF2 search for a saddle and its ends in our DFT code, with the learned potential PET-MAD choosing the steps (185 atoms): 4,645 s on 16 vCPUs (Intel Xeon).", "r²SCAN+rVV10 single point on a slab in our DFT code, with a search for lower electronic states (185 atoms): 1,156 s on 32 vCPUs (Intel Xeon).", "optB88-vdW single point on a slab in our DFT code, with a search for lower electronic states (185 atoms): 346 s on 32 vCPUs (AMD EPYC).", "RPBE single point on a slab in our DFT code, with a search for lower electronic states (185 atoms): 341 s on 32 vCPUs (Intel Xeon).", "rev-vdW-DF2 force constants of an adsorbate by finite differences in our DFT code, 8 runs (185 atoms): 4,129 to 9,597 s each on 16 vCPUs (AMD EPYC, Intel Xeon)."]}